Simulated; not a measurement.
{"formula": "SrMgF4", "space_group": "Cmc2_1", "property": "spontaneous polarisation and its reversal", "method": {"name": "r²SCAN, by the Berry phase along a path from a relaxed non-polar structure, at 0 K", "program": "The DFT code, with our own scripts for that structure, the path, the branch and the barrier", "known_error": "In our tests on 22 ferroelectric phases, the polarisation at 0 K was typically 28% from the one measured at finite temperature and usually too high, by half or more in all five with barriers under 5 meV per atom. At worst it was 6.6 times the measured one in SrBi₂Ta₂O₉ and 3.5 times in Sn₂P₂S₆, or 1.9 and 2.3 times other published values, which we took up only after seeing those misses. No measurement tests the barrier or the field."}, "notes": ["The polarisation is the change from the reference, a non-polar structure halfway to the reversed crystal, on the one branch that the Berry phase follows over 7 points of a path from there to the crystal, which are interpolated and not relaxed. It is the charge that this route carries, and one that moves other atoms, or turns whole molecules, can give another size or the opposite sign.", "The reference was relaxed with its symmetry held, and is given with its own axes, origin and order of sites.", "The reference is the top of the path. Another route could be easier.", "The ideal field comes from the path's steepest slope of the energy against the polarisation, with the whole crystal turning over at once. Real crystals switch at far lower fields, by moving the walls between domains, if they don't break down first.", "The remaining notes are on the crystal's structure and ground state.", "The gap of a halide in r²SCAN is typically 25 to 35% too narrow, by our tests."], "structure": {"cell": {"a": 3.943, "b": 14.401, "c": 5.61}, "sites": [["Sr", "4a", 0, 0.1578, 0], ["Mg", "4a", 0, 0.4156, 0.0533], ["F", "4a", 0, 0.0844, 0.5745], ["F", "4a", 0, 0.2983, 0.2458], ["F", "4a", 0, 0.3383, 0.7685], ["F", "4a", 0, 0.4658, 0.3891]], "relaxed_in": "r²SCAN", "starting_structure": "a measured one from the Crystallography Open Database"}, "values": {"spontaneous_polarisation_μC_per_cm2": 13.8, "switching_barrier_upper_bound_meV_per_atom": 35.9, "polar_well_depth_upper_bound_meV_per_atom": 35.9, "ideal_switching_field_upper_bound_MV_per_cm": 48.2, "its_components_along_the_axes_μC_per_cm2": {"c": -13.8}, "quanta_between_branches_μC_per_cm2": {"c": 56.4}, "shifts_along_the_polarisation_Å": {"Sr": 0.32, "Mg": 0.02, "F1": -0.1, "F2": 0.34, "F3": 0.22, "F4": -0.46}, "reference_band_gap_eV": 7.36, "reference_energy_above_the_crystal_meV_per_atom": 35.9, "reference_structure": {"space_group": "Cmcm", "cell": {"a": 4.031, "b": 14.575, "c": 5.51}, "sites": [["Sr", "4c", 0, 0.3359, 0.25], ["Mg", "4c", 0, 0.0904, 0.25], ["F", "4a", 0, 0, 0], ["F", "4c", 0, 0.5999, 0.25], ["F", "8f", 0, 0.1874, 0.0014]]}}, "ground_state": {"method": "r²SCAN", "program": "dft", "energy_above_hull_meV_per_atom": 18, "magnetic_order": "none"}, "notes_on_the_results": {"notes": ["The shifts of the crystal's sites run from the reference to the crystal, and are measured from the mean of the F atoms. The largest shift in any direction is 0.67 Å, of F.", "The path has a gap at every point that was calculated.", "Another reference, in space group Cmcm, lies 63.2 meV per atom above the crystal. Its unrelaxed path's barrier is 63.2 meV per atom. By that route the polarisation would be 14.4 μC/cm² along +c, since other atoms end in other places, and so more or less charge is carried across the crystal."]}, "run_times": {"this_property": ["The learned potential PET-OMat, screening of polarisation-switching paths (12 atoms, 2 paths): 10 s on 4 vCPUs (Intel Xeon).", "r²SCAN relaxation, 2 runs (12 atoms, 60 k-points): 54 s (10 steps) and 58 s (11 steps) on 4 vCPUs (AMD EPYC).", "r²SCAN single point, 2 runs (12 atoms, 240 k-points): 8 to 9 s each on 4 vCPUs (AMD EPYC).", "r²SCAN single point with band energies, 4 runs (12 atoms, 60 k-points): from 5 s (bands at 12 k-points) to 12 s (bands at 102 k-points) on 4 vCPUs (AMD EPYC), summing to 33 s.", "r²SCAN single point with Berry-phase polarisation, 13 runs (12 atoms, 245 k-points): 26 to 69 s each on 4 vCPUs, summing to 11 min.", "Together these used 57 vCPU-minutes."]}}